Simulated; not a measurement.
{"material": "Hf0.5Zr0.5O2 with Gd on 18.8% of the cation sites and compensating vacancies on 4.69% of the O sites, stress-free", "series": ["Hf0.5Zr0.5O2 with 6 X on cation sites and 3 anion vacancies, in a cell of 32 formula units, stress-free: the element X changes", "Hf0.5Zr0.5O2 with 2n Gd on cation sites and n anion vacancies, in a cell of 32 formula units, stress-free: the number n changes", "Fluorite oxides with 6 Gd on cation sites and 3 anion vacancies, in a cell of 32 formula units, stress-free: the host changes"], "method": "Plane-wave PAW DFT in our DFT code, with static nuclei, in a neutral periodic cell of 32 formula units, Hf13Zr13Gd6O61. Structures were searched with the learned potential PET-MAD, which also proposed the steps, and relaxed on r²SCAN+rVV10's forces at the k-point (¼, ¼, ¼). Values in r²SCAN, PBEsol and LDA are each relaxed again in that functional, on its own lattice, and HSE06's are single points on the r²SCAN+rVV10 structures. Energies, gaps and charges are taken on four k-points that include Γ, after a search for lower electronic states, which also tries spin in the main method, and in the others if the gap is narrow. A gap is between the last filled and the first empty level there, a defect's included. The smooth cutoff is centred at 570 eV, or 510 eV in HSE06. The cell's edges are free and its angles held, but for the monoclinic phase's own. The polar phase's long axis is a, its polar and spacer layers alternate along b, and its polar axis is c. Space groups are those of the pure oxides. Each phase was tested for a plateau by relaxing its atoms further, towards 0.001 eV/Å, and then its cell if they moved, and any fall of over 0.5 meV per formula unit was kept. The cations are in one fixed quasi-random arrangement. The 4f shell of Gd is held in the core. Coordinations are Hoppe's effective ones, with their weighted bond lengths. PET-MAD tried each compensating vacancy or guest anion on each site in turn, separately in each stress-free phase. With several such vacancies that reaches only a few of their arrangements, so a phase's lowest one may lie several to tens of meV per formula unit under the one that is given. The search for the tetragonal phase leans against forms in which Hf and Zr lose their eighth bond, and of two searches for a sevenfold phase, one that keeps it whole is preferred to one that half collapses. Two cells' levels are lined up by the mean electrostatic potential at their O atoms. There is no vibrational, surface or interface energy.", "known_errors": ["The checks against measurements give mean differences, for r²SCAN+rVV10 unless another method is named. Our marks were set beforehand. A value's is in brackets, and changes between compositions or stresses have to be within 50% of their size, with 80% going the right way.", "The polar phase's lattice constants, against measured ones of HfO2 with Ce, Y or Zr and of ZrO2: 0.6% off on 16 values (mark 1%). This met our marks.", "The HSE06 gap, against a film of Hf0.5Zr0.5O2: 6% too high on 1 value (mark 10%). This met our marks.", "The tetragonal phase's energy over the monoclinic's at 0 K, against the heats of that change in hot HfO2 and ZrO2: 28% too high on 2 values (mark 30%); the change is 98% off. This missed our marks.", "Whether the dopants with which one lab found a high remanent polarisation (Y, La, Sr, Ba, Nd, Sm and Er) favour polar over monoclinic HfO2, at 6.25%, more than those with a low one (Al, Ga, In, Mg, Co and Ni): 42 of 42 pairs go the right way. This met our marks. The order within either group wasn't tested.", "Which way HfO2's phases move with more Y, Sr, Ba, Mg or Ce, against experiment: 5 of 6 go the right way. This met our marks. The wrong one is Mg's.", "Other dopants weren't checked, nor the effects of vacancies or strain.", "VASP's r²SCAN+rVV10 differs by 6% on 23 energies (of 36 meV per formula unit on average).", "In undoped crystals, on 33 energies (of 47 meV per formula unit on average), the differences from the RPA are 6% for r²SCAN+rVV10, 33% for r²SCAN, 13% for PBEsol, 35% for LDA and 50% for HSE06.", "A doped cell's stress-free phases are searched twice, the second time harder. So a lower form may remain.", "Another quasi-random arrangement of the dopants changed 84 energies between phases by 24% on average, and 28 meV per formula unit at most."], "doubts": ["Some of these results are doubtful; see the notes after them."], "energy_over_the_polar_phase_meV_per_formula_unit": {"monoclinic (P2₁/c)": {"r²SCAN+rVV10": -5.4, "r²SCAN": -20.3, "PBEsol": -20.9, "HSE06": -32.5, "methods_agree_on_the_sign": "yes among these, but the polar phase isn't kept in LDA"}, "antipolar orthorhombic (Pbca)": {"r²SCAN+rVV10": -29.8, "r²SCAN": -26.1, "PBEsol": -25.8, "HSE06": -27.5, "methods_agree_on_the_sign": "yes among these, but the polar phase isn't kept in LDA"}, "tetragonal (P4₂/nmc)": {"r²SCAN+rVV10": -83.0, "r²SCAN": -74.7, "PBEsol": -76.1, "HSE06": -76.4, "methods_agree_on_the_sign": "yes among these, but the polar phase isn't kept in LDA"}}, "lowest_of_these": {"r²SCAN+rVV10": "tetragonal", "r²SCAN": "tetragonal", "PBEsol": "tetragonal", "HSE06": "tetragonal"}, "r²SCAN+rVV10_over_the_polar_phase_in_two_other_quasi_random_arrangements_searched_once_meV_per_formula_unit": [{"monoclinic": -10.0, "antipolar": -18.2, "tetragonal": -88.9}, {"monoclinic": -14.8, "antipolar": -31.5, "tetragonal": -88.3}], "changes": {"from": "Hf0.5Zr0.5O2, stress-free", "the monoclinic (P2₁/c) phase's energy over the polar phase's, in meV per formula unit": {"r²SCAN+rVV10": 33.5, "r²SCAN": 35.4, "PBEsol": 35.5, "HSE06": 33.1, "methods_agree_on_the_sign": "yes among these, but the polar phase isn't kept in LDA"}, "the antipolar orthorhombic (Pbca) phase's energy over the polar phase's, in meV per formula unit": {"r²SCAN+rVV10": -13.0, "r²SCAN": -13.1, "PBEsol": -11.8, "HSE06": -17.0, "methods_agree_on_the_sign": "yes among these, but the polar phase isn't kept in LDA"}, "the tetragonal (P4₂/nmc) phase's energy over the polar phase's, in meV per formula unit": {"r²SCAN+rVV10": -136.9, "r²SCAN": -131.1, "PBEsol": -126.6, "HSE06": -130.6, "methods_agree_on_the_sign": "yes among these, but the polar phase isn't kept in LDA"}, "the polar phase's gap, in eV": {"r²SCAN+rVV10": -0.36, "r²SCAN": -0.32, "PBEsol": -0.28, "HSE06": -0.42, "methods_agree_on_the_sign": "yes among these, but the polar phase isn't kept in LDA"}, "the polar phase's last filled and first empty levels, in eV": {"HSE06": [0.0, -0.41]}}, "phases": {"polar orthorhombic (Pca2₁)": {"search": "PET-MAD relaxed 499 starts, of which 88 kept this phase, and r²SCAN+rVV10 refined 8.", "r²SCAN+rVV10": {"a_b_c_A": [5.253, 5.141, 5.151], "volume_per_cation_site_A3": 34.78, "by_element": {"Gd": {"coordination": 6.7, "bond_A": 2.315, "bader_charge_e": 2.2}, "Hf": {"coordination": 6.5, "bond_A": 2.124, "bader_charge_e": 2.72}, "Zr": {"coordination": 6.3, "bond_A": 2.136, "bader_charge_e": 2.67}, "O": {"coordination": 3.3, "bond_A": 2.151, "bader_charge_e": -1.37}}, "mean_anion_shifts_from_fluorite_A": {"tetragonal_along_a": 0.295, "polar_along_c": 0.227, "antipolar_along_c": 0.215}, "rms_shift_from_the_pure_phase_A": 0.32}, "r²SCAN": {"a_b_c_A": [5.272, 5.152, 5.165]}, "PBEsol": {"a_b_c_A": [5.243, 5.132, 5.142]}, "gap_eV": {"r²SCAN+rVV10": 4.22, "r²SCAN": 4.26, "PBEsol": 3.75, "HSE06": 5.3}, "lowest_sites_found": [{"what": "anion vacancy", "bonded_sites": ["Gd", "Zr", "Zr"], "nearest_dopant_A": 2.1, "nearest_vacancy_A": 2.7}, {"what": "anion vacancy", "bonded_sites": ["Gd", "Hf", "Hf"], "nearest_dopant_A": 2.2, "nearest_vacancy_A": 2.8}, {"what": "anion vacancy", "bonded_sites": ["Gd", "Gd", "Zr"], "nearest_dopant_A": 2.1, "nearest_vacancy_A": 2.7}]}, "monoclinic (P2₁/c)": {"search": "PET-MAD relaxed 315 starts, of which 216 kept this phase, and r²SCAN+rVV10 refined 18.", "r²SCAN+rVV10": {"a_b_c_A": [5.338, 5.2, 5.228], "angles_deg": [90.0, 90.0, 98.4], "volume_per_cation_site_A3": 35.89, "by_element": {"Gd": {"coordination": 6.6, "bond_A": 2.311, "bader_charge_e": 2.2}, "Hf": {"coordination": 6.6, "bond_A": 2.127, "bader_charge_e": 2.72}, "Zr": {"coordination": 6.2, "bond_A": 2.123, "bader_charge_e": 2.66}, "O": {"coordination": 3.3, "bond_A": 2.148, "bader_charge_e": -1.36}}}, "r²SCAN": {"a_b_c_A": [5.361, 5.217, 5.239], "angles_deg": [90.0, 90.0, 98.5]}, "PBEsol": {"a_b_c_A": [5.333, 5.196, 5.223], "angles_deg": [90.0, 90.0, 98.7]}, "LDA": {"a_b_c_A": [5.281, 5.152, 5.182], "angles_deg": [90.0, 90.0, 98.6]}, "gap_eV": {"r²SCAN+rVV10": 4.15, "r²SCAN": 4.18, "PBEsol": 3.7, "LDA": 3.65, "HSE06": 5.27}, "last_filled_and_first_empty_levels'_shifts_from_the_polar_phase_eV": {"HSE06": [-0.06, -0.09]}, "lowest_sites_found": [{"what": "anion vacancy", "bonded_sites": ["Gd", "Gd", "Hf"], "nearest_dopant_A": 2.0, "nearest_vacancy_A": 5.6}, {"what": "anion vacancy", "bonded_sites": ["Zr", "Zr", "Zr"], "nearest_dopant_A": 3.8, "nearest_vacancy_A": 5.2}, {"what": "anion vacancy", "bonded_sites": ["Hf", "Zr", "Zr"], "nearest_dopant_A": 3.6, "nearest_vacancy_A": 5.2}]}, "antipolar orthorhombic (Pbca)": {"search": "PET-MAD relaxed 387 starts, of which 225 kept this phase, and r²SCAN+rVV10 refined 8.", "r²SCAN+rVV10": {"a_b_c_A": [5.234, 5.112, 5.159], "volume_per_cation_site_A3": 34.51, "by_element": {"Gd": {"coordination": 6.7, "bond_A": 2.325, "bader_charge_e": 2.21}, "Hf": {"coordination": 6.5, "bond_A": 2.129, "bader_charge_e": 2.72}, "Zr": {"coordination": 6.6, "bond_A": 2.143, "bader_charge_e": 2.68}, "O": {"coordination": 3.4, "bond_A": 2.156, "bader_charge_e": -1.37}}}, "r²SCAN": {"a_b_c_A": [5.247, 5.125, 5.173]}, "PBEsol": {"a_b_c_A": [5.224, 5.104, 5.15]}, "gap_eV": {"r²SCAN+rVV10": 4.24, "r²SCAN": 4.25, "PBEsol": 3.73, "HSE06": 5.36}, "last_filled_and_first_empty_levels'_shifts_from_the_polar_phase_eV": {"HSE06": [0.1, 0.15]}, "lowest_sites_found": [{"what": "anion vacancy", "bonded_sites": ["Gd", "Hf", "Zr"], "nearest_dopant_A": 2.2, "nearest_vacancy_A": 5.8}, {"what": "anion vacancy", "bonded_sites": ["Hf", "Zr", "Zr"], "nearest_dopant_A": 3.7, "nearest_vacancy_A": 4.8}, {"what": "anion vacancy", "bonded_sites": ["Gd", "Hf", "Zr"], "nearest_dopant_A": 2.0, "nearest_vacancy_A": 4.8}]}, "tetragonal (P4₂/nmc)": {"search": "PET-MAD relaxed 227 starts, of which 227 kept this phase, and r²SCAN+rVV10 refined 11.", "r²SCAN+rVV10": {"a_b_c_A": [5.151, 5.141, 5.153], "volume_per_cation_site_A3": 34.12, "by_element": {"Gd": {"coordination": 7.4, "bond_A": 2.354, "bader_charge_e": 2.22}, "Hf": {"coordination": 6.7, "bond_A": 2.136, "bader_charge_e": 2.73}, "Zr": {"coordination": 6.7, "bond_A": 2.157, "bader_charge_e": 2.69}, "O": {"coordination": 3.5, "bond_A": 2.171, "bader_charge_e": -1.37}}, "rms_shift_from_the_pure_phase_A": 0.34, "share_of_Hf_and_Zr_with_eight_bonds_of_those_that_vacancies_allow": 0.55}, "r²SCAN": {"a_b_c_A": [5.165, 5.155, 5.166]}, "PBEsol": {"a_b_c_A": [5.141, 5.132, 5.141]}, "LDA": {"a_b_c_A": [5.095, 5.087, 5.096]}, "gap_eV": {"r²SCAN+rVV10": 4.4, "r²SCAN": 4.4, "PBEsol": 3.9, "LDA": 3.9, "HSE06": 5.56}, "last_filled_and_first_empty_levels'_shifts_from_the_polar_phase_eV": {"HSE06": [-0.02, 0.24]}, "note": "It's nearer to the cubic phase than to the tetragonal one, and that shift is from the cubic one.", "lowest_sites_found": [{"what": "anion vacancy", "bonded_sites": ["Hf", "Hf", "Zr", "Zr"], "nearest_dopant_A": 4.3, "nearest_vacancy_A": 5.8}, {"what": "anion vacancy", "bonded_sites": ["Gd", "Hf", "Hf", "Zr"], "nearest_dopant_A": 2.2, "nearest_vacancy_A": 5.8}, {"what": "anion vacancy", "bonded_sites": ["Gd", "Hf", "Zr", "Zr"], "nearest_dopant_A": 2.2, "nearest_vacancy_A": 5.8}]}, "non-polar orthorhombic (Pbcn)": {"search": "PET-MAD relaxed 507 starts, of which 0 kept this phase, and r²SCAN+rVV10 refined 2.", "not_found": "In r²SCAN+rVV10 it relaxed to a structure nearer to the cubic phase. It ended 0.36 Å rms from the pure cubic phase, with 6 atoms over 0.7 Å from its sites, and 21% of the way to the polar phase. That end lies at -82.4 meV per formula unit from the polar phase."}}, "r²SCAN+rVV10_structure_of_the_polar_phase": {"cell_A": [[10.506, 0.0, 0.0], [0.0, 10.283, 0.0], [0.0, 0.0, 10.302]], "fractional_positions": {"Gd": "0.0106 0.0050 0.0002; 0.2318 0.5091 0.2527; 0.4978 0.2429 0.2621; 0.5076 0.5034 0.4977; 0.4929 0.7482 0.7535; 0.7319 0.5104 0.2410", "Hf": "0.0162 0.0069 0.5015; 0.9859 0.2459 0.7334; 0.0124 0.5289 0.5054; 0.9826 0.7482 0.2508; 0.2671 0.2286 0.5077; 0.2693 0.7495 0.4937; 0.4849 0.2424 0.7572; 0.5131 0.5130 0.9941; 0.4857 0.7426 0.2450; 0.7351 0.0085 0.7517; 0.7715 0.2417 0.9978; 0.7517 0.2318 0.5062; 0.7613 0.7419 0.9961", "Zr": "0.9973 0.2366 0.2450; 0.9971 0.5097 0.0047; 0.9845 0.7460 0.7557; 0.2383 0.0039 0.2576; 0.2351 0.0033 0.7484; 0.2591 0.2298 0.9963; 0.2445 0.5197 0.7318; 0.2636 0.7368 0.0026; 0.5153 0.0098 0.0045; 0.5145 0.0007 0.5024; 0.7377 0.0083 0.2511; 0.7419 0.5044 0.7512; 0.7618 0.7423 0.5010", "O": "0.1389 0.1439 0.1375; 0.1193 0.1456 0.3843; 0.1330 0.1394 0.6281; 0.1222 0.1643 0.8714; 0.0931 0.3994 0.6446; 0.1560 0.3909 0.0669; 0.1176 0.6528 0.1220; 0.1175 0.6514 0.3820; 0.1333 0.6502 0.6217; 0.1136 0.6087 0.8692; 0.0716 0.9108 0.1950; 0.1809 0.9138 0.4332; 0.0629 0.9109 0.6744; 0.1806 0.8918 0.9083; 0.3763 0.1220 0.1219; 0.3658 0.1038 0.3865; 0.3867 0.1189 0.6261; 0.3678 0.1011 0.8724; 0.3470 0.3627 0.3850; 0.3359 0.3537 0.6587; 0.4044 0.3504 0.9223; 0.3825 0.6113 0.1178; 0.3666 0.6276 0.3686; 0.3711 0.6164 0.6209; 0.3598 0.6042 0.8748; 0.3164 0.8437 0.1775; 0.4320 0.8488 0.4190; 0.3205 0.8598 0.6585; 0.4295 0.8451 0.9457; 0.6466 0.1476 0.1245; 0.6206 0.1264 0.3865; 0.6356 0.1518 0.6358; 0.6132 0.1459 0.8805; 0.5471 0.4197 0.1617; 0.6656 0.3743 0.4058; 0.5834 0.3980 0.6919; 0.6809 0.4031 0.9343; 0.6226 0.6602 0.1162; 0.6183 0.6546 0.3723; 0.6461 0.6322 0.6241; 0.6257 0.6332 0.8768; 0.5672 0.9210 0.1839; 0.6866 0.9078 0.4290; 0.5753 0.9244 0.6732; 0.6796 0.9093 0.9229; 0.8795 0.1155 0.1307; 0.8734 0.1403 0.3755; 0.8814 0.1059 0.6224; 0.8632 0.1237 0.8660; 0.8759 0.3635 0.1363; 0.0483 0.3981 0.3559; 0.8451 0.3599 0.6262; 0.9327 0.3624 0.8824; 0.8824 0.6227 0.1220; 0.8705 0.6116 0.3850; 0.8898 0.6136 0.6338; 0.8619 0.6077 0.8786; 0.8204 0.8495 0.1706; 0.9282 0.8534 0.4218; 0.8170 0.8442 0.6797; 0.9254 0.8317 0.9214"}}, "notes_on_the_results": {"doubts": ["The cell that is listed as the polar phase is strongly distorted, and lies 33% of the way to the antipolar phase. The other energies count from it.", "Of two searches for the stress-free polar phase, before any neutral vacancy was added, the less distorted cell was kept, which lay 33% of the way to another phase or variant. The other, at 38%, was 24 meV per formula unit lower in r²SCAN+rVV10.", "In LDA, the polar phase distorted past our own limits for counting it as that phase, or changed its variant. It ended 0.33 Å rms from the pure polar phase, with 5 atoms over 0.7 Å from its sites, and 35% of the way to the antipolar phase.", "The cell that is listed as the antipolar phase is strongly distorted, and lies 31% of the way to the cubic phase.", "Of two searches for the stress-free antipolar phase, before any neutral vacancy was added, the less distorted cell was kept, which lay 31% of the way to another phase or variant. The other, at 41%, was 23 meV per formula unit lower in r²SCAN+rVV10.", "In LDA, the antipolar phase relaxed to a structure nearer to the cubic phase. It ended 0.40 Å rms from the pure cubic phase, with 13 atoms over 0.7 Å from its sites, and 45% of the way to the antipolar phase.", "The cell that is listed as tetragonal is so only on average. It has distorted with the cell's own period, and only 55% of the Hf and Zr that could have eight bonds keep them. An undistorted tetragonal phase would lie higher."]}, "run_times": ["one phase's search with PET-MAD, and its r²SCAN+rVV10 relaxations in our DFT code, 18 runs (93 atoms): 1,099 to 7,590 s each on 8 vCPUs (AMD EPYC, Intel Xeon).", "tighter r²SCAN+rVV10 relaxations of the phases in our DFT code, 12 runs (93 atoms): 64 to 174 s each on 8 vCPUs (AMD EPYC, Intel Xeon).", "one phase's search with PET-MAD, and its r²SCAN+rVV10 relaxations in our DFT code, 2 runs (93 atoms): 1,790 to 2,075 s each on 4 vCPUs (AMD EPYC).", "r²SCAN+rVV10 single points in our DFT code, with a search for lower electronic states and Bader charges (93 atoms): 668 s on 16 vCPUs (AMD EPYC).", "the phases, bands and saddle relaxed again in r²SCAN, in our DFT code, with steps from PET-MAD (93 atoms): 383 s on 8 vCPUs (AMD EPYC).", "tighter r²SCAN relaxations of the phases in our DFT code (93 atoms): 770 s on 8 vCPUs (Intel Xeon).", "r²SCAN single points in our DFT code, with a search for lower electronic states (93 atoms): 221 s on 16 vCPUs (AMD EPYC).", "the phases, bands and saddle relaxed again in PBEsol, in our DFT code, with steps from PET-MAD (93 atoms): 242 s on 8 vCPUs (AMD EPYC).", "tighter PBEsol relaxations of the phases in our DFT code (93 atoms): 628 s on 8 vCPUs (Intel Xeon).", "PBEsol single points in our DFT code, with a search for lower electronic states (93 atoms): 184 s on 16 vCPUs (AMD EPYC).", "the phases, bands and saddle relaxed again in LDA, in our DFT code, with steps from PET-MAD (93 atoms): 484 s on 8 vCPUs (AMD EPYC).", "tighter LDA relaxations of the phases in our DFT code (93 atoms): 125 s on 8 vCPUs (Intel Xeon).", "LDA single points in our DFT code, with a search for lower electronic states (93 atoms): 73 s on 16 vCPUs (AMD EPYC).", "HSE06 single points in our DFT code, with a search for lower electronic states (93 atoms): 52 s on one H200.", "r²SCAN+rVV10 single points in our DFT code, with a search for lower electronic states, 2 runs (93 atoms): 135 to 136 s each on 16 vCPUs (AMD EPYC)."]}